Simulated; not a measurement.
{"material": "amorphous SiO₂/largely crystalline HfO₂ with an oxide layer of Be", "family": "dipole layers between amorphous silica and largely crystalline hafnia", "design": {"dopant": "Be", "codopant": null, "share": 50}, "added_cations_1e14_per_cm2": {"Be": 7.26}, "method": "Learned potentials made this structure. NEP89 quenched the two films, and PET-MAD relaxed them, and then, with every mass set to 25 u, melted the middle of the stack at 5000 K, held it at 3200 K for 4.5 ps, cooled it to 1400 K in 9 ps and then to 100 K, and relaxed it. r²SCAN at 500 eV (PAW, Γ point, dipole correction) then relaxed it for up to 12 steps, towards 0.12 eV/Å. Atoms tagged 0 stayed where the potentials put them, and those tagged 2 moved as one body. The undoped stacks' and crystalline oxides' values were calculated beforehand in the DFT code, with the same PAW files. A threshold shift is the vacuum step of a blank, which is the same stack with a layer of HfO₂, less this stack's.", "check_against_measurements": "This method missed its check: for six elements, differences between mean shifts were 0.32 V off, where 0.25 was allowed and predicting no change gives 0.44. That supports a large change's direction, and not its size. The other quantities are unchecked. No measured shift was compared for Be.", "limits": "There is no silicon channel, gate metal or fixed charge, and the layer was put at the interface by hand. The potentials have no explicit long-range electrostatics. PET-MAD's energies favour large dipoles more than r²SCAN's do, so it probably exaggerates differences between layers. The slab's free faces can set its gap. The melt's height is fixed by an assumed volume for each oxide, which the added thickness mostly repeats.", "note": "This is one small glass. Its step scatters from glass to glass by 0.6 to 1.2 V, depending on the layer, so only the mean of many is a prediction. A state's shares are as the DFT code divides it among the atoms, and another division would give other shares.", "zero_of_the_shifts": "The blank only adds HfO₂ to HfO₂, which should shift nothing, yet its vacuum step lies 0.26 ± 0.05 V from that of the stack with no layer, for an unknown cause. So the zero of these shifts is unsure by about that much, and those from the blank were mostly more negative than the measured ones.", "threshold_shift_of_all_cells_V": {"mean": 0.151, "standard_error": 0.078, "cells": 127, "mean_from_the_stack_with_no_layer": 0.411}, "r2SCAN": {"vacuum_step_hafnia_less_silica_eV": -2.984, "slab_gap_eV": 2.903, "highest_filled_state_shares": {"O": 0.94, "Si": 0.03, "Hf": 0.0, "Be": 0.02}, "lowest_empty_state_shares": {"O": 0.38, "Si": 0.0, "Hf": 0.61, "Be": 0.0}, "threshold_shift_V": 1.929, "largest_force_left_eV_per_angstrom": 0.117, "dopants": {"Be": {"effective_coordination_number": 3.0, "oxygen_bond_angstrom": 1.559, "share_of_its_oxygens_on_Si": 0.42, "share_of_its_oxygens_on_Hf": 0.58}}, "Si_O_Si_bridges": 42, "oxygens_on_one_Si": 12, "O_O_bonds": 0}, "structure_from_the_learned_potentials": {"cell_angstrom": [10.5, 10.5, 28.0], "elements": "O Si O O O Si Si Si Si O O Si O O Si O O Si O O O Si O O O O O Si Si Si O O O O O Si O Si O Si O O O Si Si O O O Si Si O O Si O Si O O O O O O Si O O Si O O O O O O Si Hf O O Hf O Hf O Hf O O Hf O Hf O O O O O Hf Hf Hf O O Hf O O O Hf O Hf O Hf O O O O Hf Hf Hf Hf O Hf O O O Hf O O O O O Hf O Hf O O O O Hf O O O O Hf O O O O O Hf O O O Be O Be Be O O Be O O Be O O Be Be Be", "tags": "0001011010000111101011011110001101000101110000011001111010000110010101112222112111222211111122212211222211112211122221122121221111122111212222111111111111111111", "positions_angstrom": [[9.705, 2.914, 5.506], [5.353, 4.503, 6.917], [2.316, 9.972, 6.031], [5.971, 3.857, 10.857], [0.91, 6.389, 7.847], [9.272, 7.204, 12.46], [5.667, 9.77, 14.519], [0.956, 6.766, 6.248], [1.835, 7.209, 11.801], [6.154, 0.969, 8.113], [7.594, 1.298, 5.944], [10.492, 2.656, 8.656], [0.578, 3.699, 7.561], [5.324, 10.225, 10.398], [4.763, 2.762, 11.05], [1.663, 7.347, 10.2], [1.642, 10.106, 10.638], [9.18, 1.547, 6.283], [7.608, 0.589, 11.651], [6.654, 5.392, 6.538], [0.901, 3.982, 11.99], [1.978, 10.035, 12.198], [1.204, 1.643, 9.034], [0.762, 10.163, 13.301], [5.777, 9.709, 12.923], [5.383, 1.737, 12.151], [8.699, 4.273, 12.163], [7.882, 5.614, 7.543], [3.874, 9.891, 6.568], [2.011, 6.292, 9.032], [8.648, 6.903, 11.015], [6.336, 6.398, 10.087], [5.508, 2.968, 6.4], [2.71, 5.887, 12.134], [10.183, 0.298, 5.933], [0.75, 9.684, 6.496], [4.953, 0.424, 5.865], [7.617, 7.422, 9.816], [9.308, 1.839, 7.881], [2.289, 4.507, 11.372], [9.694, 0.103, 10.032], [3.467, 3.466, 11.669], [0.666, 5.363, 5.424], [6.073, 1.426, 6.547], [3.725, 6.947, 6.73], [9.153, 5.271, 6.698], [5.13, 4.514, 8.538], [2.16, 4.844, 9.771], [9.937, 3.361, 11.6], [10.303, 4.247, 6.24], [4.221, 5.457, 6.272], [9.899, 3.35, 9.978], [0.666, 0.122, 9.463], [9.041, 8.769, 12.967], [6.301, 4.84, 9.618], [3.804, 10.355, 8.132], [9.519, 10.204, 15.304], [2.442, 7.147, 5.794], [4.506, 8.368, 6.493], [0.769, 9.697, 8.13], [0.193, 8.203, 6.03], [6.004, 0.274, 11.756], [5.729, 8.224, 14.965], [7.91, 7.113, 8.194], [4.909, 0.551, 9.081], [2.533, 8.505, 12.446], [7.689, 4.542, 8.764], [4.378, 1.973, 9.698], [3.37, 6.848, 8.326], [3.018, 0.664, 12.543], [7.542, 8.976, 10.038], [10.164, 9.284, 14.053], [0.879, 6.469, 22.137], [0.87, 2.467, 20.569], [0.878, 4.992, 20.753], [4.377, 1.215, 22.15], [9.826, 1.046, 18.734], [5.298, 6.488, 15.757], [2.628, 5.319, 22.569], [9.6, 6.635, 15.791], [9.419, 3.657, 18.752], [1.383, 8.866, 16.887], [6.126, 3.878, 21.043], [6.129, 0.067, 22.576], [0.875, 1.212, 22.149], [7.875, 10.246, 20.755], [8.123, 10.168, 17.517], [0.953, 1.263, 16.874], [3.265, 6.681, 15.968], [2.566, 3.452, 18.859], [7.813, 7.992, 18.255], [4.526, 2.801, 18.378], [7.877, 6.468, 22.14], [4.373, 7.716, 20.562], [0.877, 10.247, 20.748], [7.768, 4.441, 13.901], [2.625, 2.509, 22.524], [7.872, 2.468, 20.564], [1.195, 3.639, 16.627], [0.63, 2.62, 18.401], [6.129, 7.758, 22.517], [7.876, 1.217, 22.148], [4.378, 10.243, 20.761], [2.627, 3.877, 21.048], [0.724, 6.293, 16.933], [8.318, 8.118, 16.25], [5.824, 1.054, 18.714], [2.551, 6.216, 18.757], [6.126, 9.13, 21.045], [9.626, 9.133, 21.034], [7.825, 4.65, 17.679], [2.512, 5.128, 17.154], [3.743, 1.176, 17.431], [4.377, 6.463, 22.144], [2.62, 7.761, 22.515], [9.619, 2.513, 22.526], [7.872, 7.718, 20.555], [1.2, 7.608, 18.509], [2.621, 9.135, 19.023], [9.628, 5.323, 22.567], [4.376, 4.992, 20.754], [2.727, 1.919, 15.031], [9.627, 7.764, 22.505], [4.406, 9.899, 18.385], [4.373, 2.464, 20.564], [2.625, 9.129, 21.04], [6.11, 8.892, 18.911], [6.03, 5.219, 14.458], [0.354, 6.95, 12.37], [6.366, 3.679, 18.854], [10.307, 10.17, 17.254], [9.628, 0.069, 22.565], [6.127, 5.317, 22.568], [9.816, 8.721, 18.776], [4.337, 4.243, 16.977], [7.754, 1.495, 18.56], [2.622, 0.066, 22.568], [6.499, 6.322, 17.368], [7.876, 4.996, 20.752], [0.879, 7.718, 20.551], [6.124, 2.509, 22.519], [9.625, 3.88, 21.048], [8.907, 6.268, 18.049], [6.927, 0.077, 15.238], [8.762, 6.324, 13.778], [8.374, 10.165, 10.509], [4.064, 8.958, 16.773], [7.418, 1.658, 15.356], [3.388, 1.135, 13.868], [0.189, 7.951, 14.791], [9.744, 1.956, 12.326], [1.564, 2.322, 15.888], [8.579, 4.774, 15.787], [7.695, 2.362, 14.013], [3.616, 1.031, 15.93], [4.403, 0.272, 14.828], [7.624, 2.379, 16.776], [8.056, 9.714, 15.944], [2.816, 8.215, 16.343], [8.335, 1.599, 12.668]]}, "structure_after_r2SCAN": {"cell_angstrom": [10.5, 10.5, 28.0], "elements": "O Si O O O Si Si Si Si O O Si O O Si O O Si O O O Si O O O O O Si Si Si O O O O O Si O Si O Si O O O Si Si O O O Si Si O O Si O Si O O O O O O Si O O Si O O O O O O Si Hf O O Hf O Hf O Hf O O Hf O Hf O O O O O Hf Hf Hf O O Hf O O O Hf O Hf O Hf O O O O Hf Hf Hf Hf O Hf O O O Hf O O O O O Hf O Hf O O O O Hf O O O O Hf O O O O O Hf O O O Be O Be Be O O Be O O Be O O Be Be Be", "tags": "0001011010000111101011011110001101000101110000011001111010000110010101112222112111222211111122212211222211112211122221122121221111122111212222111111111111111111", "positions_angstrom": [[9.705, 2.914, 5.506], [5.353, 4.503, 6.917], [2.316, 9.972, 6.031], [5.975, 3.832, 10.857], [0.91, 6.389, 7.847], [9.307, 7.098, 12.429], [5.828, 9.611, 14.44], [0.956, 6.766, 6.248], [1.878, 7.171, 11.787], [6.154, 0.969, 8.113], [7.594, 1.298, 5.944], [10.492, 2.656, 8.656], [0.578, 3.699, 7.561], [5.359, 10.21, 10.375], [4.778, 2.736, 11.064], [1.668, 7.339, 10.202], [1.696, 10.084, 10.609], [9.18, 1.547, 6.283], [7.66, 0.595, 11.598], [6.654, 5.392, 6.538], [0.92, 3.973, 11.995], [2.025, 9.977, 12.163], [1.204, 1.643, 9.034], [0.783, 10.061, 13.248], [5.908, 9.651, 12.851], [5.404, 1.694, 12.163], [8.694, 4.156, 12.123], [7.882, 5.614, 7.543], [3.874, 9.891, 6.568], [2.011, 6.292, 9.032], [8.678, 6.81, 10.992], [6.343, 6.378, 10.106], [5.508, 2.968, 6.4], [2.743, 5.851, 12.128], [10.183, 0.298, 5.933], [0.75, 9.684, 6.496], [4.953, 0.424, 5.865], [7.633, 7.384, 9.818], [9.308, 1.839, 7.881], [2.31, 4.48, 11.359], [9.738, 0.09, 10.057], [3.478, 3.432, 11.681], [0.666, 5.363, 5.424], [6.073, 1.426, 6.547], [3.725, 6.947, 6.73], [9.153, 5.271, 6.698], [5.13, 4.514, 8.538], [2.167, 4.839, 9.769], [9.986, 3.304, 11.586], [10.303, 4.247, 6.24], [4.221, 5.457, 6.272], [9.913, 3.348, 9.977], [0.695, 0.116, 9.457], [9.05, 8.645, 12.981], [6.302, 4.824, 9.617], [3.804, 10.355, 8.132], [9.602, 10.043, 15.286], [2.442, 7.147, 5.794], [4.506, 8.368, 6.493], [0.769, 9.697, 8.13], [0.193, 8.203, 6.03], [6.065, 0.259, 11.713], [5.958, 8.059, 14.821], [7.91, 7.113, 8.194], [4.909, 0.551, 9.081], [2.589, 8.457, 12.434], [7.689, 4.542, 8.764], [4.373, 1.955, 9.718], [3.37, 6.848, 8.326], [3.072, 0.583, 12.542], [7.584, 8.931, 10.089], [10.221, 9.152, 14.007], [1.07, 6.108, 22.074], [1.061, 2.106, 20.506], [1.069, 4.631, 20.69], [4.568, 0.854, 22.086], [10.012, 0.731, 18.654], [5.457, 6.411, 15.738], [2.819, 4.957, 22.506], [9.752, 6.411, 15.701], [9.593, 3.345, 18.698], [1.618, 8.578, 16.836], [6.317, 3.517, 20.98], [6.32, -0.294, 22.513], [1.066, 0.851, 22.086], [8.066, 9.884, 20.692], [8.271, 9.882, 17.497], [1.133, 0.952, 16.79], [3.417, 6.38, 15.88], [2.74, 3.096, 18.816], [7.986, 7.68, 18.192], [4.694, 2.466, 18.32], [8.068, 6.107, 22.077], [4.564, 7.355, 20.499], [1.068, 9.886, 20.685], [7.821, 4.291, 13.867], [2.816, 2.148, 22.46], [8.063, 2.107, 20.5], [1.317, 3.351, 16.586], [0.803, 2.305, 18.333], [6.32, 7.397, 22.454], [8.067, 0.856, 22.084], [4.569, 9.882, 20.697], [2.818, 3.516, 20.984], [0.897, 6.024, 16.807], [8.46, 7.879, 16.2], [6.013, 0.729, 18.638], [2.702, 5.864, 18.66], [6.317, 8.769, 20.982], [9.817, 8.772, 20.97], [7.995, 4.361, 17.608], [2.684, 4.813, 17.04], [3.896, 0.814, 17.397], [4.568, 6.102, 22.081], [2.811, 7.4, 22.451], [9.81, 2.152, 22.462], [8.063, 7.357, 20.492], [1.372, 7.28, 18.421], [2.829, 8.782, 18.964], [9.819, 4.962, 22.504], [4.567, 4.631, 20.691], [2.924, 1.758, 15.025], [9.818, 7.402, 22.441], [4.601, 9.556, 18.321], [4.564, 2.103, 20.501], [2.816, 8.768, 20.976], [6.293, 8.566, 18.872], [6.12, 5.106, 14.46], [0.397, 6.91, 12.356], [6.548, 3.356, 18.802], [10.481, 9.863, 17.172], [9.819, -0.292, 22.502], [6.318, 4.956, 22.505], [10.019, 8.41, 18.704], [4.482, 3.872, 16.93], [7.93, 1.206, 18.498], [2.813, -0.295, 22.505], [6.669, 6.072, 17.339], [8.067, 4.634, 20.689], [1.07, 7.356, 20.488], [6.315, 2.148, 22.455], [9.816, 3.519, 20.985], [9.097, 5.976, 17.976], [7.055, -0.098, 15.225], [8.86, 6.169, 13.747], [8.416, 10.133, 10.491], [4.343, 8.51, 16.735], [7.573, 1.461, 15.312], [3.557, 0.984, 13.843], [0.266, 7.842, 14.781], [9.841, 1.899, 12.323], [1.699, 2.054, 15.83], [8.71, 4.546, 15.716], [7.775, 2.211, 13.987], [3.757, 0.804, 15.894], [4.51, 0.02, 14.798], [7.811, 2.144, 16.736], [8.173, 9.495, 15.931], [3.003, 7.908, 16.281], [8.424, 1.53, 12.628]]}, "run_times": ["melt and quench of 2 cells with the learned potential PET-MAD, 64 runs (160 atoms): 2,552 to 5,423 s each on 4 vCPUs (AMD EPYC, Intel Xeon).", "r²SCAN relaxation, 127 runs (160 atoms): 100 to 763 s each on 16 vCPUs (AMD EPYC, Intel Xeon).", "HSE06 single point, 4 runs (160 atoms): 381 to 795 s each on 16 vCPUs (AMD EPYC, Intel Xeon)."]}